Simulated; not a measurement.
{"fragment": "Si3H8", "formula": "Si3H8", "covered_by": "Mo*, 24 in the cell, or 17.7 a nm²", "face": "Mo₃Si(110)", "about": "Part of a network of reactions for the thermal atomic layer deposition of Mo3Si on itself. The slab was cut from the crystal at rev-vdW-DF2's lattice (a = 4.891 Å), and is 6.7 Å thick, with its lowest 44% of atoms held and Si outermost. In rev-vdW-DF2 it had the lowest surface energy of 15 endings of 5 low-index faces that aren't polar, each in its smallest cell, at chemical potentials midway between those of the film's equilibria with its two neighbouring solids. In rev-vdW-DF2's tests of this slab with Cl, CO and an adatom, a finer k-mesh than the energies' moved an energy of adsorption by up to 0.008 eV (0.5%), a wider cell (where the site was the same) by 0.005 eV (0.3%), and more held layers by 0.05 eV (3.1%), where the percentages are of those energies' mean size.", "method": "Plane-wave PAW DFT in our DFT code. rev-vdW-DF2 made the structures and vibrations, from starts that learned potentials proposed, and r²SCAN+rVV10, optB88-vdW and RPBE are single points on those structures. optB88-vdW is close kin to rev-vdW-DF2, so their agreement shows little. RPBE has no dispersion, so it binds large fragments too weakly, to the slab and to each other. A star marks what is adsorbed. Energies are electronic, with no zero-point energy unless they say so. PET-MAD ran with D3 dispersion. The slab is Mo48Si24, with its lowest 32 atoms held, in a cell of 1.35 nm² by 27.5 Å, with a dipole correction. Its k-mesh is 2×2 shifted for structures and 3×3 shifted for energies, which are extrapolated from a Gaussian smearing of 0.2 eV. Each energy had a search for lower electronic states. rev-vdW-DF2's also tested for a magnet, and the other methods have spin only where it found one. In a bond or a structure the slab's atoms are marked (s) and the layer's (l), and z is from the slab's highest atom under the layer alone. Atoms count as bonded within 1.22 times the sum of their covalent radii plus 0.1 Å, and hollows of different stacking aren't told apart. The layer serves as the surface. Its atoms stay near their places in the lowest arrangement found in which all touch the slab, and none of the slab's moves by over about 1.8 Å. Each energy is taken against that layer alone. Whatever the equation names is added to the whole layer. Whether such a layer would form, or last at a process's temperature, isn't tested here.", "the_layer_alone_in_rev-vdW-DF2": {"copies_by_their_bonds": {"Mo to 3 Mo and 3 Si": 8, "Mo to 2 Mo and 2 Si": 8, "Mo to 1 Si": 8}, "contacts_of_bonding_length_between_copies": {"Mo–Mo": 80}}, "known_errors": ["Against 9 binding energies of H, O and small molecules on Ru, Rh and Ir, derived from measurements, the mean absolute error was 0.33 eV (29% of the mean size) in rev-vdW-DF2, 0.49 (43%) in r²SCAN+rVV10, 0.33 (29%) in optB88-vdW and 0.29 (25%) in RPBE. In rev-vdW-DF2, all of them were too strong. RPBE's error is mostly that of NH₃ and two alkanes, which it binds too weakly or not at all. In rev-vdW-DF2, 7 differences between them of over 0.2 eV (0.61 on average) were 25% off, and 100% had the right sign. So rev-vdW-DF2 missed our pass mark (0.2 eV and 25%, with differences under 50% off and 85% right in sign). Trends between faces are barely tested. No measured case had a halogen, a precursor or a large ligand, or was on Mo or a compound.", "That check is of clean faces. Among spectators only two values were checked, water's binding among O on Ru and CO's barrier to burning among O on Rh (with 0.44 of a layer, against the measured 0.5), and the mean absolute error was 0.18 eV (20% of the mean size) in rev-vdW-DF2, 0.33 (37%) in r²SCAN+rVV10, 0.18 (21%) in optB88-vdW and 0.27 (30%) in RPBE. These are too few for a pass.", "A lower arrangement may exist. A fragment that is no step's reactant has seldom had such a start.", "Of 161 random states and tops on covered faces, a search twice as long from another seed found one lower by over 0.1 eV for 29 (18%), by 1.12 eV at most, and only a higher one for 25. It found one for 1 of the 2 that had none.", "In 14 random cases with no spin in the narrower cells, VASP's r²SCAN+rVV10 gave the saddles' heights over their two ends within 0.008 eV of this program's on average (1.0% of their mean size), and 0.04 eV at worst."], "search": "The learned potential PET-MAD relaxed 112 starts. The starts brought the free molecule down onto the layer, so a lower form may lie behind a barrier. Another learned potential relaxed the lowest again, with more starts. DFT relaxed 2 of the proposed structures.", "outcome": "No minimum was found in which it and the layer both stay whole. In rev-vdW-DF2 the lowest of the starts that broke gave 2 SiH* + 6 H* + Si*.", "run_times": ["a search for a fragment's layers with the learned potential PET-MAD (100 atoms): 3,486 s on 16 vCPUs (AMD EPYC).", "anneals by molecular dynamics, and relaxations with a learned potential, and not DFT (96 atoms): 92 s on one shared H100.", "relaxations with a learned potential, and not DFT, 2 runs (96 to 107 atoms): 1 to 47 s each on one shared H100.", "rev-vdW-DF2 relaxation of a slab in our DFT code, 6 runs (96 to 107 atoms): 214 to 1,542 s each on 16 vCPUs (AMD EPYC, Intel Xeon).", "rev-vdW-DF2 single point on a slab in our DFT code, with a search for lower electronic states, 3 runs (96 atoms): 47 to 643 s each on 16 vCPUs (AMD EPYC, Intel Xeon).", "a search for a fragment's poses with the learned potential PET-MAD (107 atoms): 934 s on 16 vCPUs (AMD EPYC).", "r²SCAN+rVV10 single point on a slab in our DFT code, with a search for lower electronic states (96 atoms): 383 s on 16 vCPUs (Intel Xeon).", "optB88-vdW single point on a slab in our DFT code, with a search for lower electronic states (96 atoms): 114 s on 16 vCPUs (Intel Xeon).", "RPBE single point on a slab in our DFT code, with a search for lower electronic states (96 atoms): 61 s on 16 vCPUs (AMD EPYC)."]}